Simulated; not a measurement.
{"formula": "As8Te9", "space_group": "R-3m", "property": "optical response and colour of a metal", "method": {"name": "r²SCAN+rVV10", "program": "dft", "known_error": "In our tests on 21 metals, its reflectance near 633 nm missed the measured one by 4 percentage points in the median, but by 19 to 28 in copper, TiN and AuAl₂, and in an earlier test by 38 in VN."}, "notes": ["The spectrum is that of independent particles, without local fields or spin–orbit coupling. The free electrons' damping isn't calculated, but taken as 0.1 eV. The transitions between bands are smeared by 0.1 eV, and their lifetimes, which would smooth peaks and dips, are left out.", "A reflectance is a flat surface's at normal incidence, and the colour is that of its mirror reflection in daylight. They and ε are means over polarisations. The film is free-standing and has that mean ε, and the sunlight is AM1.5G. The sphere is far smaller than the wavelength, and a value for a range is a mean over photon energy.", "Local fields would change ε most for light polarised perpendicular to its layers."], "caution": "Some of these results are doubtful; see the notes after them.", "structure": {"cell": {"a": 4.025, "c": 98.852}, "sites": [["As", "6c", 0, 0, 0.1202], ["As", "6c", 0, 0, 0.1729], ["As", "6c", 0, 0, 0.3521], ["As", "6c", 0, 0, 0.4159], ["Te", "3a", 0, 0, 0], ["Te", "6c", 0, 0, 0.0664], ["Te", "6c", 0, 0, 0.232], ["Te", "6c", 0, 0, 0.2984], ["Te", "6c", 0, 0, 0.4697]], "relaxed_in": "r²SCAN+rVV10", "starting_structure": "a guess, made by putting other elements into another crystal's structure, and relaxing or resizing it with learned potentials"}, "values": {"unscreened_plasma_energy_of_free_electrons_eV": null, "polarisation_of_plasmon_and_onset": "none, as they are those of the mean ε", "lowest_plasmon_eV": null, "interband_onset_eV": null, "reflectance_percent": {"450 nm": 81, "550 nm": 79, "633 nm": 76, "650 nm": 75}, "permittivity_at_633_nm": {"ε1": -19, "ε2": 63}, "interband_ε2": {"0.5 eV": 31, "0.75 eV": 46, "1 eV": 65, "1.25 eV": 74, "1.5 eV": 85, "2 eV": 61, "3 eV": 12, "5 eV": 2.4}, "plasmonic_quality_−ε1/ε2_at_633_nm": 0.31, "colour_CIELAB": {"L*": 91, "a*": -1, "b*": -2, "C*": 2}, "sunlight_absorbed_by_an_opaque_piece_percent": 26, "daylight_through_a_10_nm_film_percent": 6, "width_of_hyperbolic_range_eV": 0.0, "absorption_of_a_small_sphere_in_water_um2_per_um3": {"400 to 700 nm": 5.4, "700 to 1350 nm": 1.4}, "mean_interband_ε2_from_800_to_2500_nm": 62}, "ground_state": {"method": "r²SCAN+rVV10", "program": "dft", "energy_above_hull_meV_per_atom": 31, "magnetic_order": "none"}, "notes_on_the_results": {"notes": ["In this method it is a semimetal, whose few free carriers depend on how the Fermi level is smeared. Their plasma energy comes out about 0.6 eV (0.7 across c and 0.4 along c), which is too rough to count as a value, and the plasmon gets none either.", "Up to 8 eV, the mean ε₂ of the transitions between bands has a local peak of 85 at 1.5 eV. It is already over 1 at 0.3 eV, the lowest energy that is looked at, so no onset is given.", "At 633 nm, depending on the polarisation, it reflects 77% across c and 73% along c, a contrast of 3 points by the unrounded values.", "The absorption of a small sphere of it in water has no strong, clear peak between 0.5 and 5 eV, but rises to 175 μm² per μm³ by 5 eV. The sphere's plasmon needs ε₁ near −3.5 and a small ε₂.", "From 6.81 eV to 7.56 eV, ε₁ is negative for one polarisation and positive for another, and that is the widest of several such stretches. But to count as hyperbolic it has to be larger in size than ε₂ in both, and no such range is 0.05 eV wide. Within that stretch it comes nearest at 7.32 eV, where ε is −0.66 + 3.5i across c and 0.71 + 3.9i along c.", "The remaining notes are on the crystal's structure and ground state.", "Learned potentials relaxed some other structures of this formula and put them higher, and DFT didn't calculate them, so one may still be lower."]}, "run_times": {"this_property": ["r²SCAN+rVV10 single point with independent-particle optics (17 atoms, 169 k-points, 126 empty bands): 39 min on 16 vCPUs (AMD EPYC)."]}}